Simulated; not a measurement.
{"formula": "KNd2NbO6", "space_group": "C2/m", "property": "infrared spectrum", "method": {"name": "r²SCAN, from the harmonic vibrations at Γ and the Born charges", "program": "our DFT code", "known_error": "In our tests of r²SCAN on 200 measured infrared and Raman lines of 41 crystals, half of the frequencies were within 1.6% and nine in ten within 7%, soft ones worst, but no intensity was compared with a measurement; none of those tests used our PAW files with 4f in the core."}, "notes": ["By symmetry, the optical modes are 17Ag + 13Bg, seen in Raman spectra alone; and 11Au + 16Bu, seen in infrared spectra alone.", "Only a few kinds of bond are examined in naming a mode's motion, so it may also stretch others.", "The lines are at their harmonic, transverse frequencies. Stability away from Γ wasn't calculated. Intensities are areas, averaged over directions and for a mole of the formula as it's written. A relative one has the largest as 100, and is null where symmetry forbids the line. Brackets give the direction of the field that is absorbed. Only the main shares of the kinetic energy are given.", "The remaining notes are on the crystal's structure and ground state.", "Nd is calculated as trivalent, with its 4f electrons held in the core, so their moment and levels are left out. Its PAW file is pslibrary's, regenerated with an added f projector that was set by agreement with VASP.", "The gap in r²SCAN is usually too narrow, but the 4f levels that are left out, above all Pr's and Tb's, can really lie inside a wide gap, and make the real one narrower still."], "caution": "Some of these results are doubtful; see the notes after them.", "values": {"infrared_active_lines": 27, "strongest_line_cm-1": 322, "its_intensity_km_per_mol": 977, "total_intensity_km_per_mol": 8386, "highest_polar_longitudinal_frequency_cm-1": 843, "lines": [{"frequency_cm-1": 96, "symmetry": "Bg", "relative_intensity": null, "raman_active": true, "kinetic_energy": "Nb 37%, Nd 36%, O 18%"}, {"frequency_cm-1": 98, "symmetry": "Ag", "relative_intensity": null, "raman_active": true, "kinetic_energy": "Nd 65%, Nb 25%"}, {"frequency_cm-1": 112, "symmetry": "Bu (⊥ b)", "relative_intensity": 0, "raman_active": false, "kinetic_energy": "Nd 59%, K 29%"}, {"frequency_cm-1": 113, "symmetry": "Ag", "relative_intensity": null, "raman_active": true, "kinetic_energy": "Nd 84%"}, {"frequency_cm-1": 114, "symmetry": "Bg", "relative_intensity": null, "raman_active": true, "kinetic_energy": "Nd 76%"}, {"frequency_cm-1": 119, "symmetry": "Ag", "relative_intensity": null, "raman_active": true, "kinetic_energy": "K 62%, Nd 33%"}, {"frequency_cm-1": 127, "symmetry": "Au (∥ b)", "relative_intensity": 4, "raman_active": false, "kinetic_energy": "Nd 33%, K 27%, O 22%"}, {"frequency_cm-1": 127, "symmetry": "Bu (⊥ b)", "relative_intensity": 8, "raman_active": false, "kinetic_energy": "K 59%, Nd 28%"}, {"frequency_cm-1": 138, "symmetry": "Bg", "relative_intensity": null, "raman_active": true, "kinetic_energy": "Nd 44%, K 42%"}, {"frequency_cm-1": 139, "symmetry": "Bu (⊥ b)", "relative_intensity": 0, "raman_active": false, "kinetic_energy": "Nd 68%, K 28%"}, {"frequency_cm-1": 141, "symmetry": "Ag", "relative_intensity": null, "raman_active": true, "kinetic_energy": "Nd 66%, K 26%"}, {"frequency_cm-1": 150, "symmetry": "Bu (⊥ b)", "relative_intensity": 9, "raman_active": false, "kinetic_energy": "Nd 43%, K 40%"}, {"frequency_cm-1": 152, "symmetry": "Au (∥ b)", "relative_intensity": 12, "raman_active": false, "kinetic_energy": "K 47%, O 29%, Nd 17%"}, {"frequency_cm-1": 160, "symmetry": "Bg", "relative_intensity": null, "raman_active": true, "kinetic_energy": "O 35%, K 31%, Nd 25%"}, {"frequency_cm-1": 162, "symmetry": "Au (∥ b)", "relative_intensity": 4, "raman_active": false, "kinetic_energy": "Nd 64%, O 31%"}, {"frequency_cm-1": 172, "symmetry": "Ag", "relative_intensity": null, "raman_active": true, "kinetic_energy": "K 39%, Nd 32%, Nb 16%"}, {"frequency_cm-1": 180, "symmetry": "Ag", "relative_intensity": null, "raman_active": true, "kinetic_energy": "Nb 48%, Nd 28%, O 22%", "motion": "shifts NbO₅ groups"}, {"frequency_cm-1": 184, "symmetry": "Bu (⊥ b)", "relative_intensity": 18, "raman_active": false, "kinetic_energy": "Nd 43%, Nb 28%, O 21%"}, {"frequency_cm-1": 191, "symmetry": "Ag", "relative_intensity": null, "raman_active": true, "kinetic_energy": "Nd 48%, Nb 21%, O 19%"}, {"frequency_cm-1": 196, "symmetry": "Bu (⊥ b)", "relative_intensity": 49, "raman_active": false, "kinetic_energy": "Nd 33%, Nb 29%, O 25%"}, {"frequency_cm-1": 199, "symmetry": "Au (∥ b)", "relative_intensity": 23, "raman_active": false, "kinetic_energy": "O 67%, Nd 17%", "motion": "stretches Nd–O"}, {"frequency_cm-1": 200, "symmetry": "Bg", "relative_intensity": null, "raman_active": true, "kinetic_energy": "O 94%", "motion": "turns NbO₅ groups"}, {"frequency_cm-1": 217, "symmetry": "Au (∥ b)", "relative_intensity": 0, "raman_active": false, "kinetic_energy": "O 98%", "motion": "bends NbO₅ groups"}, {"frequency_cm-1": 220, "symmetry": "Bg", "relative_intensity": null, "raman_active": true, "kinetic_energy": "O 84%", "motion": "turns NbO₅ groups"}, {"frequency_cm-1": 227, "symmetry": "Ag", "relative_intensity": null, "raman_active": true, "kinetic_energy": "K 39%, Nd 32%, O 16%"}, {"frequency_cm-1": 240, "symmetry": "Bg", "relative_intensity": null, "raman_active": true, "kinetic_energy": "O 98%", "motion": "bends NbO₅ groups"}, {"frequency_cm-1": 246, "symmetry": "Au (∥ b)", "relative_intensity": 2, "raman_active": false, "kinetic_energy": "O 89%", "motion": "turns NbO₅ groups"}, {"frequency_cm-1": 249, "symmetry": "Bu (⊥ b)", "relative_intensity": 15, "raman_active": false, "kinetic_energy": "O 85%", "motion": "turns NbO₅ groups"}, {"frequency_cm-1": 284, "symmetry": "Ag", "relative_intensity": null, "raman_active": true, "kinetic_energy": "O 83%", "motion": "turns NbO₅ groups"}, {"frequency_cm-1": 317, "symmetry": "Bg", "relative_intensity": null, "raman_active": true, "kinetic_energy": "O 98%", "motion": "bends NbO₅ groups"}, {"frequency_cm-1": 318, "symmetry": "Bu (⊥ b)", "relative_intensity": 95, "raman_active": false, "kinetic_energy": "O 84%", "motion": "bends NbO₅ groups"}, {"frequency_cm-1": 322, "symmetry": "Au (∥ b)", "relative_intensity": 100, "raman_active": false, "kinetic_energy": "O 95%", "motion": "stretches Nd–O"}, {"frequency_cm-1": 337, "symmetry": "Bu (⊥ b)", "relative_intensity": 33, "raman_active": false, "kinetic_energy": "O 86%", "motion": "bends NbO₅ groups"}, {"frequency_cm-1": 342, "symmetry": "Au (∥ b)", "relative_intensity": 13, "raman_active": false, "kinetic_energy": "O 96%", "motion": "stretches Nd–O"}, {"frequency_cm-1": 354, "symmetry": "Au (∥ b)", "relative_intensity": 52, "raman_active": false, "kinetic_energy": "O 69%, Nb 31%", "motion": "bends NbO₅ groups"}, {"frequency_cm-1": 359, "symmetry": "Ag", "relative_intensity": null, "raman_active": true, "kinetic_energy": "O 98%", "motion": "bends NbO₅ groups"}, {"frequency_cm-1": 362, "symmetry": "Bg", "relative_intensity": null, "raman_active": true, "kinetic_energy": "O 90%", "motion": "stretches Nd–O"}, {"frequency_cm-1": 369, "symmetry": "Bg", "relative_intensity": null, "raman_active": true, "kinetic_energy": "O 79%, Nb 18%", "motion": "stretches Nd–O"}, {"frequency_cm-1": 376, "symmetry": "Bu (⊥ b)", "relative_intensity": 65, "raman_active": false, "kinetic_energy": "O 78%, Nb 20%", "motion": "bends NbO₅ groups"}, {"frequency_cm-1": 382, "symmetry": "Ag", "relative_intensity": null, "raman_active": true, "kinetic_energy": "O 83%, Nb 16%", "motion": "bends NbO₅ groups"}, {"frequency_cm-1": 412, "symmetry": "Bg", "relative_intensity": null, "raman_active": true, "kinetic_energy": "O 96%", "motion": "stretches Nd–O"}, {"frequency_cm-1": 432, "symmetry": "Ag", "relative_intensity": null, "raman_active": true, "kinetic_energy": "O 93%", "motion": "bends NbO₅ groups"}, {"frequency_cm-1": 434, "symmetry": "Bu (⊥ b)", "relative_intensity": 16, "raman_active": false, "kinetic_energy": "O 93%", "motion": "stretches Nd–O"}, {"frequency_cm-1": 479, "symmetry": "Ag", "relative_intensity": null, "raman_active": true, "kinetic_energy": "O 99%", "motion": "bends NbO₅ groups"}, {"frequency_cm-1": 485, "symmetry": "Au (∥ b)", "relative_intensity": 4, "raman_active": false, "kinetic_energy": "O 99%", "motion": "stretches Nb–O antisymmetrically"}, {"frequency_cm-1": 490, "symmetry": "Bu (⊥ b)", "relative_intensity": 57, "raman_active": false, "kinetic_energy": "O 96%", "motion": "stretches Nd–O"}, {"frequency_cm-1": 508, "symmetry": "Bg", "relative_intensity": null, "raman_active": true, "kinetic_energy": "O 100%", "motion": "stretches Nb–O antisymmetrically"}, {"frequency_cm-1": 512, "symmetry": "Bu (⊥ b)", "relative_intensity": 37, "raman_active": false, "kinetic_energy": "O 97%", "motion": "bends NbO₅ groups"}, {"frequency_cm-1": 537, "symmetry": "Ag", "relative_intensity": null, "raman_active": true, "kinetic_energy": "O 97%", "motion": "stretches Nd–O"}, {"frequency_cm-1": 562, "symmetry": "Bg", "relative_intensity": null, "raman_active": true, "kinetic_energy": "O 88%", "motion": "stretches Nb–O antisymmetrically"}, {"frequency_cm-1": 562, "symmetry": "Au (∥ b)", "relative_intensity": 90, "raman_active": false, "kinetic_energy": "O 87%", "motion": "stretches Nb–O antisymmetrically"}, {"frequency_cm-1": 579, "symmetry": "Ag", "relative_intensity": null, "raman_active": true, "kinetic_energy": "O 87%", "motion": "stretches Nb–O antisymmetrically"}, {"frequency_cm-1": 587, "symmetry": "Bu (⊥ b)", "relative_intensity": 50, "raman_active": false, "kinetic_energy": "O 91%", "motion": "stretches Nb–O antisymmetrically"}, {"frequency_cm-1": 701, "symmetry": "Ag", "relative_intensity": null, "raman_active": true, "kinetic_energy": "O 84%, Nb 16%", "motion": "stretches Nb–O"}, {"frequency_cm-1": 710, "symmetry": "Bu (⊥ b)", "relative_intensity": 52, "raman_active": false, "kinetic_energy": "O 88%", "motion": "stretches Nb–O"}, {"frequency_cm-1": 790, "symmetry": "Ag", "relative_intensity": null, "raman_active": true, "kinetic_energy": "O 93%", "motion": "stretches Nb–O"}, {"frequency_cm-1": 798, "symmetry": "Bu (⊥ b)", "relative_intensity": 47, "raman_active": false, "kinetic_energy": "O 93%", "motion": "stretches Nb–O"}]}, "structure": {"cell": {"a": 12.594, "b": 5.717, "c": 8.751, "beta": 105.9}, "sites": [["K", "4i", 0.1151, 0, 0.4794], ["Nd", "4i", 0.1296, 0, 0.9293], ["Nd", "4i", 0.4111, 0, 0.7958], ["Nb", "4i", 0.3415, 0, 0.298], ["O", "4g", 0, 0.2507, 0], ["O", "4i", 0.325, 0, 0.5], ["O", "8j", 0.0483, 0.2676, 0.7071], ["O", "8j", 0.2359, 0.2331, 0.168]], "relaxed_in": "r²SCAN", "starting_structure": "a calculated one from the Materials Project"}, "ground_state": {"method": "r²SCAN", "program": "our DFT code", "energy_above_hull_meV_per_atom": 0, "magnetic_order_without_4f_moments": "none"}, "notes_on_the_results": {"notes": ["The second strongest line, at 318 cm⁻¹, is 95% as strong as the strongest, so a small error could make them change places.", "The Born charges, as means over directions and each element's atoms, are 1.26 for K, 4.01 for Nd, 4.75 for Nb and −2.34 for O. A line's dipole needn't follow from the mean Born charges, since their principal values run from −4.04 to −0.97 for O."]}, "run_times": {"this_property": ["Our DFT code, r²SCAN DFPT Γ-point phonons, permittivity and Born charges with their ground state (20 atoms, 30 k-points): 8.0 min on 16 vCPUs (AMD EPYC)."]}}